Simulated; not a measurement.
{"formula": "Ni2Cu2Zn3", "space_group": "Cmmm", "property": "electric field gradients and quadrupole couplings", "method": {"name": "r²SCAN", "program": "our DFT code", "known_error": "In our tests on 74 crystals, 83 quadrupole couplings of various elements lay typically 10% from the measured ones, and within 25% four times in five, though small ones can be far off."}, "notes": ["The gradients are for atoms at rest. Vzz is the tensor's principal value of largest size. A coupling is the size of eQVzz/h, for the isotope's tabulated quadrupole moment Q (Stone, IAEA, INDC(NDS)-0833, 2021). A site's number counts its element's sites in the structure's order.", "The gradient at Ni is less sure than the known error says. In our repeats of gradients over 0.3 × 10²¹ V/m² that passed our other checks, our DFT code's and VASP's sizes differed by over a quarter at 17 of 48 sites of Ni and 12 of 44 of Ir, against 4% of all others."], "caution": "Some of these results are doubtful; see the notes after them.", "structure": {"cell": {"a": 3.553, "b": 18.396, "c": 2.572}, "sites": [["Ni", "4i", 0, 0.0694, 0], ["Cu", "4i", 0, 0.2069, 0], ["Zn", "2c", 0.5, 0, 0.5], ["Zn", "4j", 0, 0.3582, 0.5]], "relaxed_in": "r²SCAN", "starting_structure": "a calculated one from the Alexandria database"}, "values": {"sites": {"Ni": {"Vzz_1e21_V_per_m2": 3.59, "asymmetry": 0.06, "isotope": "61Ni", "quadrupole_coupling_size_MHz": 14.1, "highest_NQR_line_MHz": 7.03}, "Cu": {"Vzz_1e21_V_per_m2": -1.99, "asymmetry": 0.01, "Vzz_axis": "along b (towards a neighbouring Ni)", "isotope": "63Cu", "quadrupole_coupling_size_MHz": 10.6, "highest_NQR_line_MHz": 5.29}, "Zn1": {"Vzz_1e21_V_per_m2": -2.89, "asymmetry": 0.11, "isotope": "67Zn", "quadrupole_coupling_size_MHz": 8.53, "highest_NQR_line_MHz": 2.55}, "Zn2": {"Vzz_1e21_V_per_m2": -2.34, "asymmetry": 0.78, "isotope": "67Zn", "quadrupole_coupling_size_MHz": 6.89, "highest_NQR_line_MHz": 1.89}}}, "ground_state": {"method": "r²SCAN", "program": "our DFT code", "energy_above_hull_meV_per_atom": 72, "magnetic_order": "none"}, "notes_on_the_results": {"notes": ["By Löwdin's projections, Cu's d orbitals hold 9.82 electrons, and dxy + dx²−y² − (dxz + dyz)/2 − dz² is 0.00, with z along the axis of Vzz. These counts move charge from anions to cations, so they compare only between sites with like neighbours, and to about 0.03 electron. A positive imbalance makes Vzz more positive, but uneven p orbitals, which aren't counted, often outweigh it.", "At Ni, Zn1 and Zn2, a coarser mesh of k-points may change the gradient by up to a quarter, or by 0.04 × 10²¹ V/m² where it is small."]}, "run_times": {"this_property": ["Our DFT code, r²SCAN single point with electric field gradients, 2 runs (7 atoms): 17 s (2,340 k-points) and 32 s (4,608 k-points) on 16 vCPUs (AMD EPYC).", "Our DFT code, r²SCAN single point (7 atoms, 1,040 k-points): 38 s on 4 vCPUs (AMD EPYC).", "Together these used 16 vCPU-minutes."]}}